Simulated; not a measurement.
{"material": "amorphous SiO₂/largely crystalline HfO₂ with an oxide layer of 75% Na and 25% Mo", "family": "dipole layers between amorphous silica and largely crystalline hafnia", "design": {"dopant": "Na", "codopant": "Mo", "share": 25}, "added_cations_1e14_per_cm2": {"Mo": 1.81, "Na": 5.44}, "method": "Learned potentials made this structure. NEP89 quenched the two films, and PET-MAD relaxed them, and then, with every mass set to 25 u, melted the middle of the stack at 5000 K, held it at 3200 K for 4.5 ps, cooled it to 1400 K in 9 ps and then to 100 K, and relaxed it. r²SCAN at 500 eV (PAW, Γ point, dipole correction) then relaxed it for up to 12 steps, towards 0.12 eV/Å. Atoms tagged 0 stayed where the potentials put them, and those tagged 2 moved as one body. The undoped stacks' and crystalline oxides' values were calculated beforehand in the DFT code, with the same PAW files. A threshold shift is the vacuum step of a blank, which is the same stack with a layer of HfO₂, less this stack's.", "check_against_measurements": "This method missed its check: for six elements, differences between mean shifts were 0.32 V off, where 0.25 was allowed and predicting no change gives 0.44. That supports a large change's direction, and not its size. The other quantities are unchecked. No measured shift was compared for Mo. No measured shift was compared for Na.", "limits": "There is no silicon channel, gate metal or fixed charge, and the layer was put at the interface by hand. The potentials have no explicit long-range electrostatics. PET-MAD's energies favour large dipoles more than r²SCAN's do, so it probably exaggerates differences between layers. The slab's free faces can set its gap. The melt's height is fixed by an assumed volume for each oxide, which the added thickness mostly repeats.", "note": "This is one small glass. Its step scatters from glass to glass by 0.6 to 1.2 V, depending on the layer, so only the mean of many is a prediction. A state's shares are as the DFT code divides it among the atoms, and another division would give other shares.", "zero_of_the_shifts": "The blank only adds HfO₂ to HfO₂, which should shift nothing, yet its vacuum step lies 0.26 ± 0.05 V from that of the stack with no layer, for an unknown cause. So the zero of these shifts is unsure by about that much, and those from the blank were mostly more negative than the measured ones.", "threshold_shift_of_all_cells_V": {"mean": -1.388, "standard_error": 0.07, "cells": 127, "mean_from_the_stack_with_no_layer": -1.122}, "r2SCAN": {"vacuum_step_hafnia_less_silica_eV": 0.907, "slab_gap_eV": 3.076, "highest_filled_state_shares": {"O": 0.95, "Si": 0.0, "Hf": 0.05, "Mo": 0.0, "Na": 0.0}, "lowest_empty_state_shares": {"O": 0.41, "Si": 0.01, "Hf": 0.03, "Mo": 0.54, "Na": 0.01}, "threshold_shift_V": -2.296, "largest_force_left_eV_per_angstrom": 0.114, "dopants": {"Mo": {"effective_coordination_number": 3.87, "oxygen_bond_angstrom": 1.774, "share_of_its_oxygens_on_Si": 0.0, "share_of_its_oxygens_on_Hf": 0.62}, "Na": {"effective_coordination_number": 3.3, "oxygen_bond_angstrom": 2.344, "share_of_its_oxygens_on_Si": 0.58, "share_of_its_oxygens_on_Hf": 0.26}}, "Si_O_Si_bridges": 47, "oxygens_on_one_Si": 3, "O_O_bonds": 0}, "structure_from_the_learned_potentials": {"cell_angstrom": [10.5, 10.5, 29.0], "elements": "O O O Si O O Si Si O O O O O O Si O O Si Si O O O Si O O Si Si Si Si O O O Si Si O O O O O O O O O Si O Si O O O O O O Si Si Si O Si O Si O Si O O Si O Si Si O O O O O O O Hf O O O Hf O O O Hf O O O O Hf Hf Hf O Hf Hf Hf O Hf Hf O Hf O Hf Hf O O O Hf Hf O O O O O Hf O O O Hf O O O Hf Hf O Hf O Hf Hf O O O O O O O O O Hf O O O O O O O Mo O Na O Na O O O Na O O O Mo Na Na Na O", "tags": "00101011101100111000011000001111010101111000110011001100011111110000110021212221121112122211212111211121221221111212221222212111111222112222121211111111111111111", "positions_angstrom": [[1.993, 1.491, 8.937], [4.124, 2.274, 7.54], [3.352, 9.638, 14.528], [9.264, 4.665, 6.016], [8.7, 9.359, 10.32], [5.684, 2.677, 5.509], [5.584, 0.133, 9.352], [3.893, 4.008, 11.207], [8.59, 2.138, 12.247], [8.797, 4.752, 7.571], [6.926, 8.478, 12.179], [0.942, 5.684, 9.679], [2.145, 7.383, 8.0], [10.11, 0.345, 8.693], [6.736, 5.52, 10.765], [9.608, 8.352, 12.352], [3.59, 3.718, 9.617], [0.971, 0.713, 7.93], [4.201, 2.12, 5.934], [4.209, 0.537, 5.572], [8.827, 8.846, 6.026], [3.923, 2.689, 12.143], [8.532, 0.062, 9.294], [0.707, 1.694, 6.647], [6.186, 9.282, 6.005], [2.077, 8.446, 6.768], [9.853, 7.606, 6.336], [4.667, 9.713, 6.393], [4.604, 1.274, 11.746], [4.281, 8.239, 12.414], [7.736, 4.573, 11.714], [6.767, 4.844, 9.21], [0.854, 7.152, 8.965], [8.858, 3.481, 11.365], [7.365, 2.613, 7.64], [5.318, 4.675, 11.367], [4.688, 10.034, 7.982], [1.646, 8.933, 12.642], [0.759, 6.425, 12.214], [0.821, 8.184, 10.23], [5.406, 9.316, 10.248], [10.065, 7.369, 7.962], [2.804, 2.816, 5.362], [7.881, 3.848, 8.557], [4.668, 1.252, 10.101], [7.373, 1.607, 13.357], [1.689, 9.894, 7.372], [1.978, 3.761, 7.638], [8.073, 6.733, 10.679], [5.627, 6.825, 10.543], [3.549, 8.567, 6.092], [7.71, 10.076, 8.029], [3.201, 9.341, 12.974], [1.01, 5.158, 11.25], [2.926, 2.761, 8.507], [8.186, 3.61, 5.343], [1.425, 3.113, 6.253], [7.099, 0.822, 9.78], [8.316, 8.166, 11.356], [4.94, 4.892, 16.31], [5.52, 8.195, 11.376], [6.918, 2.765, 14.329], [6.019, 1.074, 12.477], [0.616, 7.979, 11.856], [9.304, 6.249, 5.599], [7.235, 2.443, 6.017], [7.643, 9.903, 6.418], [7.726, 0.898, 5.727], [8.752, 3.167, 9.749], [2.535, 4.776, 11.635], [0.268, 4.088, 5.682], [0.856, 7.983, 5.784], [8.281, 4.795, 23.605], [9.412, 8.226, 19.994], [1.737, 3.042, 23.229], [1.621, 1.282, 19.507], [8.279, 1.295, 23.6], [0.265, 10.043, 21.843], [9.652, 8.292, 22.13], [9.311, 1.285, 19.997], [9.202, 6.451, 17.971], [0.263, 3.044, 21.841], [5.422, 8.401, 18.38], [4.088, 2.888, 18.118], [9.387, 4.795, 20.046], [2.988, 10.05, 21.645], [4.122, 8.278, 20.02], [1.738, 10.043, 23.231], [1.738, 6.541, 23.224], [6.988, 6.542, 23.232], [6.909, 4.702, 19.672], [2.632, 2.974, 19.515], [4.404, 8.295, 22.127], [2.688, 6.611, 19.427], [3.032, 8.295, 23.597], [8.163, 10.069, 19.494], [7.908, 6.515, 19.536], [6.083, 6.559, 14.446], [6.984, 3.042, 23.229], [1.589, 4.686, 19.806], [8.126, 2.939, 19.48], [0.063, 4.776, 18.419], [0.589, 1.294, 23.657], [6.602, 2.866, 17.862], [3.032, 4.792, 23.595], [9.651, 1.293, 22.129], [2.683, 10.164, 19.632], [5.84, 8.296, 23.657], [5.514, 3.042, 21.839], [6.92, 8.29, 19.735], [9.303, 9.742, 17.874], [1.228, 6.378, 18.029], [5.443, 1.264, 18.469], [2.99, 6.544, 21.641], [1.579, 8.512, 19.354], [5.516, 6.544, 21.842], [4.399, 1.292, 22.129], [0.591, 4.796, 23.655], [3.402, 7.018, 15.086], [8.239, 10.043, 21.646], [6.987, 10.043, 23.229], [9.65, 4.793, 22.13], [8.282, 8.293, 23.603], [5.427, 4.542, 18.286], [0.591, 8.29, 23.656], [10.477, 8.128, 18.093], [2.946, 8.941, 16.349], [1.074, 8.549, 16.45], [4.152, 1.228, 20.047], [9.2, 3.405, 17.834], [6.234, 6.502, 17.935], [8.238, 6.543, 21.647], [0.266, 6.542, 21.835], [5.839, 4.793, 23.654], [6.581, 10.137, 17.983], [4.116, 5.0, 19.777], [4.403, 4.793, 22.125], [5.838, 1.292, 23.656], [2.985, 3.038, 21.642], [3.03, 1.294, 23.605], [3.684, 7.271, 17.713], [8.236, 3.046, 21.645], [6.839, 1.301, 19.854], [5.518, 10.044, 21.836], [4.977, 6.655, 15.749], [3.489, 0.188, 12.152], [4.791, 3.361, 14.443], [2.11, 0.471, 16.68], [7.93, 3.741, 15.962], [8.019, 0.325, 14.071], [1.428, 3.298, 17.609], [0.031, 1.845, 15.372], [10.153, 0.374, 13.408], [3.968, 10.017, 18.003], [10.42, 3.998, 11.547], [2.686, 2.662, 15.045], [1.559, 2.075, 16.194], [4.398, 5.96, 8.77], [8.685, 0.613, 16.224], [6.617, 9.113, 14.368], [5.344, 8.45, 16.242]]}, "structure_after_r2SCAN": {"cell_angstrom": [10.5, 10.5, 29.0], "elements": "O O O Si O O Si Si O O O O O O Si O O Si Si O O O Si O O Si Si Si Si O O O Si Si O O O O O O O O O Si O Si O O O O O O Si Si Si O Si O Si O Si O O Si O Si Si O O O O O O O Hf O O O Hf O O O Hf O O O O Hf Hf Hf O Hf Hf Hf O Hf Hf O Hf O Hf Hf O O O Hf Hf O O O O O Hf O O O Hf O O O Hf Hf O Hf O Hf Hf O O O O O O O O O Hf O O O O O O O Mo O Na O Na O O O Na O O O Mo Na Na Na O", "tags": "00101011101100111000011000001111010101111000110011001100011111110000110021212221121112122211212111211121221221111212221222212111111222112222121211111111111111111", "positions_angstrom": [[1.993, 1.491, 8.937], [4.124, 2.274, 7.54], [3.449, 9.544, 14.449], [9.264, 4.665, 6.016], [8.688, 9.336, 10.309], [5.684, 2.677, 5.509], [5.611, 0.131, 9.346], [3.892, 3.998, 11.209], [8.619, 2.096, 12.193], [8.797, 4.752, 7.571], [6.916, 8.452, 12.186], [0.943, 5.682, 9.671], [2.145, 7.383, 8.0], [10.11, 0.345, 8.693], [6.746, 5.507, 10.754], [9.605, 8.343, 12.348], [3.596, 3.71, 9.613], [0.971, 0.713, 7.93], [4.201, 2.12, 5.934], [4.209, 0.537, 5.572], [8.827, 8.846, 6.026], [3.938, 2.672, 12.118], [8.535, 0.053, 9.299], [0.707, 1.694, 6.647], [6.186, 9.282, 6.005], [2.077, 8.446, 6.768], [9.853, 7.606, 6.336], [4.667, 9.713, 6.393], [4.632, 1.263, 11.731], [4.216, 8.176, 12.267], [7.73, 4.533, 11.676], [6.762, 4.836, 9.194], [0.854, 7.152, 8.965], [8.871, 3.457, 11.346], [7.365, 2.613, 7.64], [5.307, 4.688, 11.344], [4.688, 10.034, 7.982], [1.643, 8.95, 12.608], [0.764, 6.428, 12.198], [0.813, 8.187, 10.221], [5.48, 9.296, 10.209], [10.065, 7.369, 7.962], [2.804, 2.816, 5.362], [7.881, 3.848, 8.557], [4.69, 1.248, 10.083], [7.407, 1.585, 13.33], [1.689, 9.894, 7.372], [1.978, 3.761, 7.638], [8.093, 6.711, 10.695], [5.67, 6.816, 10.494], [3.549, 8.567, 6.092], [7.71, 10.076, 8.029], [3.219, 9.307, 12.909], [1.012, 5.156, 11.244], [2.926, 2.761, 8.507], [8.186, 3.61, 5.343], [1.425, 3.113, 6.253], [7.124, 0.837, 9.772], [8.309, 8.155, 11.363], [4.988, 4.82, 16.23], [5.532, 8.174, 11.34], [6.981, 2.789, 14.255], [6.05, 1.073, 12.444], [0.612, 7.982, 11.848], [9.304, 6.249, 5.599], [7.235, 2.443, 6.017], [7.643, 9.903, 6.418], [7.726, 0.898, 5.727], [8.782, 3.172, 9.722], [2.532, 4.761, 11.623], [0.268, 4.088, 5.682], [0.856, 7.983, 5.784], [8.276, 4.641, 23.52], [9.414, 8.078, 19.898], [1.732, 2.888, 23.144], [1.637, 1.132, 19.341], [8.273, 1.142, 23.516], [0.26, 9.889, 21.758], [9.646, 8.138, 22.045], [9.308, 1.129, 19.901], [9.206, 6.307, 17.88], [0.258, 2.89, 21.757], [5.436, 8.238, 18.332], [4.1, 2.758, 18.021], [9.391, 4.639, 19.948], [2.983, 9.896, 21.561], [4.119, 8.124, 19.935], [1.732, 9.889, 23.146], [1.732, 6.388, 23.14], [6.983, 6.389, 23.148], [6.908, 4.532, 19.614], [2.647, 2.824, 19.427], [4.398, 8.141, 22.042], [2.688, 6.469, 19.34], [3.026, 8.141, 23.512], [8.148, 9.921, 19.408], [7.901, 6.365, 19.454], [5.965, 6.446, 14.261], [6.979, 2.888, 23.144], [1.586, 4.532, 19.706], [8.139, 2.792, 19.396], [0.071, 4.641, 18.322], [0.583, 1.14, 23.572], [6.613, 2.735, 17.776], [3.026, 4.638, 23.51], [9.646, 1.139, 22.045], [2.682, 10.01, 19.566], [5.835, 8.143, 23.572], [5.508, 2.888, 21.754], [6.918, 8.156, 19.695], [9.265, 9.58, 17.773], [1.234, 6.259, 17.936], [5.452, 1.129, 18.381], [2.985, 6.391, 21.556], [1.572, 8.357, 19.322], [5.511, 6.391, 21.758], [4.394, 1.138, 22.044], [0.585, 4.642, 23.57], [3.314, 6.927, 15.004], [8.234, 9.889, 21.561], [6.981, 9.889, 23.144], [9.644, 4.64, 22.045], [8.276, 8.139, 23.518], [5.441, 4.413, 18.226], [0.585, 8.136, 23.571], [10.476, 7.992, 18.046], [2.982, 8.87, 16.273], [1.118, 8.558, 16.447], [4.147, 1.082, 19.951], [9.23, 3.238, 17.737], [6.294, 6.361, 17.951], [8.233, 6.389, 21.562], [0.261, 6.388, 21.75], [5.834, 4.639, 23.569], [6.551, 9.977, 17.919], [4.114, 4.849, 19.69], [4.397, 4.639, 22.04], [5.832, 1.138, 23.571], [2.979, 2.885, 21.557], [3.025, 1.141, 23.52], [3.712, 7.122, 17.622], [8.23, 2.893, 21.56], [6.83, 1.166, 19.765], [5.512, 9.89, 21.752], [4.909, 6.558, 15.615], [3.522, 0.165, 12.105], [4.877, 3.416, 14.37], [2.322, 0.507, 16.388], [7.884, 3.763, 15.97], [8.052, 0.312, 14.052], [1.471, 3.211, 17.472], [0.162, 1.83, 15.177], [10.176, 0.434, 13.366], [3.941, 9.851, 17.92], [10.421, 3.998, 11.538], [2.756, 2.841, 14.865], [1.69, 2.1, 15.994], [4.436, 5.866, 8.808], [8.888, 0.732, 16.242], [6.824, 8.99, 14.488], [5.379, 8.284, 16.16]]}, "run_times": ["melt and quench of 2 cells with the learned potential PET-MAD, 64 runs (161 atoms): 1,928 to 7,036 s each on 4 vCPUs (AMD EPYC, Intel Xeon).", "r²SCAN relaxation, 127 runs (161 atoms): 103 to 718 s each on 16 vCPUs (AMD EPYC, Intel Xeon).", "HSE06 single point, 4 runs (161 atoms): 745 to 790 s each on 16 vCPUs (AMD EPYC, Intel Xeon)."]}